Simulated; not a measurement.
{"formula": "Cs2InCrCl6", "space_group": "Fm-3m", "property": "magnetocrystalline anisotropy and orbital moments", "method": {"name": "r²SCAN with spin–orbit coupling, in the projected form, by second variation", "program": "dft", "known_error": "On insulators with first-row d³ or high-spin d⁵ ions in our tests, it missed the measured anisotropy by up to 0.35 meV per magnetic atom. On eight of those in the DFT code, second variation missed by up to 0.13 meV, which was half of that crystal's measured value, and gave the wrong sign for one with a tiny anisotropy. r²SCAN has no unique form for spins that can tilt. On 60 random magnets with small cells, in the DFT code but with older PAW data and coarser k-meshes, the spin–orbit part in its multicollinear form, which we trust less, differed from the projected form's by a median of 21%, and had the other sign for 6. In the projected form, second variation came within 10% of self-consistent runs for 56 of the 58 of those that had both."}, "notes": ["In the calculated order, spins are opposed in half of the Cr–Cr pairs at 7.44 Å and in all at 10.52 Å. The real crystal's pattern can be another.", "Spin–orbit coupling is added to the collinear state by second variation. In r²SCAN the spin moments within atomic spheres are Cr ±2.84 μB. This calculation leaves out the U, so its moments and gap differ from the ground state's. Without spin–orbit coupling, and on a rough k-mesh, the gap is about 1.2 eV.", "The anisotropy is for 0 K, and includes the dipolar energy. We haven't tested the orbital moments against measurements.", "The remaining notes are on the crystal's structure and ground state.", "In our tests on five chlorides and bromides, the gap in r²SCAN with a U was up to 1.5 eV too narrow.", "r²SCAN+U+rVV10 can choose the wrong magnetic order, or give one to a crystal that really has none."], "caution": "Some of these results are doubtful; see the notes after them.", "structure": {"cell": {"a": 10.524}, "sites": [["Cs", "8c", 0.25, 0.25, 0.25], ["In", "4a", 0, 0, 0], ["Cr", "4b", 0.5, 0.5, 0.5], ["Cl", "24e", 0.2738, 0, 0]], "relaxed_in": "r²SCAN+U+rVV10 (U = 1 eV on Cr)", "starting_structure": "a calculated one from the Alexandria database"}, "values": {"anisotropy_constant_MJ_per_m3": -0.0051, "anisotropy_energy_meV_per_magnetic_atom": -0.0092, "easy_plane_at_right_angles_to": "[1 1 −1]", "direction_is_clear_of_the_known_error": false, "orbital_moments_μB": {"spins along [1 1 −1]": {"Cr": -0.017}, "spins along [1 −1 0]": {"Cr": -0.017}}}, "ground_state": {"method": "r²SCAN+U+rVV10", "program": "dft", "energy_above_hull_meV_per_atom": 28, "magnetic_order": "antiferromagnetic"}, "notes_on_the_results": {"notes": ["The spins come out lying in the plane at right angles to [1 1 −1]. Along [1 1 −1] they cost 0.0092 meV per magnetic atom more, so K = −0.0051 MJ/m³. K is less than semilocal functionals usually miss by in an insulator, so which direction is easier isn't settled. The order has less symmetry than the crystal, and this is for the domain whose spins are reversed by the shortest step along [110] and kept by that along [011].", "In meV per magnetic atom, the energy along [1 −1 0] less that along [1 1 −1] is made of +0.0011 from spin–orbit coupling in second variation and −0.0104 from the dipolar fields between the atoms (without a sample's shape). Half the change in each element's spin–orbit energy is Cs −0.0005, In +0.0018, Cr +0.0005, Cl −0.0005. That splits what two elements cause together equally between them, and would add up to the first part if second order were exact.", "Orbital moments are means over a site's atoms, projected on orthogonalised (Löwdin) atomic orbitals, in second variation, and positive where parallel to the atom's spin.", "The dipolar part is summed over the spin density of the run without spin–orbit coupling. It leaves out each atom's field on itself, taking an atom to be all the points that lie nearest to it. With touching spheres as the atoms, it would be −0.0103 meV per magnetic atom, in place of −0.0104.", "In its projected form, r²SCAN sees the spin density only along the direction that is being tested, so a tilt of the spins away from that direction has no exchange field.", "The finest k-mesh has 200 points, with a smearing of 0.05 eV. The directions are compared by their free energies at that smearing. The PAW data and the cutoff, of 528 eV, are the defaults of the DFT code."]}, "run_times": {"this_property": ["r²SCAN single point (20 atoms, 25 k-points, spin-polarised): 11 s on 8 vCPUs (Intel Xeon).", "NumPy and SciPy, dipolar sum over the spin density: 10 s on 8 vCPUs (Intel Xeon).", "r²SCAN single point with force-theorem magnetic anisotropy, continued from the converged state, 2 runs (20 atoms, 25 k-points, spin-polarised): 36 s and 92 s (200-point k-mesh for the non-self-consistent bands) on 8 vCPUs (Intel Xeon).", "Together these used 20 vCPU-minutes."]}}